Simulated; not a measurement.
{"formula": "RbPuF4", "space_group": "Pnma", "property": "effective masses", "method": {"name": "r²SCAN without spin–orbit coupling or phonons, as the bare bands' conductivity masses, averaged over each edge's carriers at 300 K", "program": "The DFT code and BoltzTraP2 26.3.1"}, "notes": ["A carrier's mass is the harmonic mean over directions.", "The distance to the next band is the least at one k-point, among the states within 0.1 eV of the edge.", "The masses are averaged over magnetic domains.", "The moments are held in their order, which a real crystal may have lost at 300 K. Another order, even of nearly the same energy, can halve or double a heavy mass.", "Values are capped at 50 mₑ. A heavier mass is only rough, and the interpolation's noise can make it far too light.", "In reality an actinide's 5f bands are much changed by spin–orbit coupling and by correlation, which are left out, so the figures for any edge that is made of them are only a rough guide.", "The remaining notes are on the crystal's structure and ground state.", "A partly filled 5f shell has several states in r²SCAN, and a calculation can end in one that is up to 0.1 eV per atom above the lowest, with another gap and another ranking of the magnetic orders.", "r²SCAN puts the filled 5f levels of plutonium too high and the empty ones too low, so the real gap may be much wider than r²SCAN's, as it was by 1.5 to 2 eV in our tests of three dioxides.", "r²SCAN can choose the wrong magnetic order, or give one to a crystal that really has none."], "caution": "Some of these results are doubtful; see the notes after them.", "structure": {"cell": {"a": 6.44, "b": 3.797, "c": 15.933}, "sites": [["Rb", "4c", 0.2252, 0.25, 0.1977], ["Pu", "4c", 0.2515, 0.25, 0.9404], ["F", "4c", 0.0986, 0.25, 0.8109], ["F", "4c", 0.1089, 0.25, 0.3713], ["F", "4c", 0.1339, 0.25, 0.5397], ["F", "4c", 0.4878, 0.25, 0.4451]], "relaxed_in": "r²SCAN", "starting_structure": "a calculated one from the Alexandria database"}, "values": {"electron_mass_mₑ": "over 50", "electron_masses_by_direction_mₑ": {"along b": "over 50", "along a": "over 50", "along c": "over 50"}, "electron_density_of_states_mass_mₑ": 45, "effective_density_of_conduction_states_at_300_K_per_cm3": 7.5e+21, "distance_to_the_next_conduction_band_of_its_spin_eV": 0.0, "hole_mass_mₑ": "over 50", "hole_masses_by_direction_mₑ": {"along a": "over 50", "along b": "over 50", "along c": "over 50"}, "hole_density_of_states_mass_mₑ": 36, "effective_density_of_valence_states_at_300_K_per_cm3": 5.4e+21, "distance_to_the_next_valence_band_of_its_spin_eV": 0.0}, "ground_state": {"method": "r²SCAN", "program": "dft", "energy_above_hull_meV_per_atom": 0, "magnetic_order": "antiferromagnetic"}, "notes_on_the_results": {"notes": ["Electrons: 820 mₑ along b, 1200 along a and 2300 along c, with a harmonic mean of 1200. Their density-of-states mass, with all bands and valleys, is 44.8 mₑ. At the edge's own wavevector, the next band of its spin lies 0.01 eV higher. Among the states within 0.1 eV of the edge, that vertical distance falls to zero.", "Holes: 130 mₑ along a, 280 along b and 12000 along c, with a harmonic mean of 270. Their density-of-states mass, with all bands and valleys, is 36.1 mₑ. Two bands of one spin meet at the edge, to within 5 meV.", "The gap of these bands, 0.78 eV, is well under HSE06's, 3.69, so their edges may be other states than the real ones, or have other shapes.", "The magnetic cell is twice as large as the crystal's primitive cell. That folds the bands, so the next band can be the same one, brought from another wavevector.", "The remaining notes are on the crystal's structure and ground state.", "The ground state's moments on plutonium are the spins alone, without the orbital moments that spin–orbit coupling brings. The real moments on plutonium, and their order, may be quite different, or they may vanish."], "on_the_method": {"known_error": "We have no test on magnets or on bands as narrow as its electrons' and holes', whose masses depend strongly on the functional, and whose real carriers often hop as small polarons."}}, "run_times": {"this_property": ["r²SCAN single point with band energies, 5 runs (48 atoms, 48 k-points, spin-polarised): from 3.8 min (bands at 2 k-points) to 15 min (bands at 320 k-points) on 16 vCPUs (Intel Xeon), summing to 43 min.", "BoltzTraP2, band interpolation and Boltzmann transport (48 atoms, 32 bands, 32 irreducible k-points): 5 s on 4 vCPUs (AMD EPYC).", "Together these used 11 vCPU-hours."]}}